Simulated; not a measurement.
{"formula": "GaBi", "space_group": "Fmmm", "property": "optical response and colour of a metal", "method": {"name": "r²SCAN+rVV10", "program": "dft", "known_error": "In our tests on 21 metals, its reflectance near 633 nm missed the measured one by 4 percentage points in the median, but by 19 to 28 in copper, TiN and AuAl₂, and in an earlier test by 38 in VN."}, "notes": ["The spectrum is that of independent particles, without local fields or spin–orbit coupling. The free electrons' damping isn't calculated, but taken as 0.1 eV. The transitions between bands are smeared by 0.1 eV, and their lifetimes, which would smooth peaks and dips, are left out.", "A reflectance is a flat surface's at normal incidence, and the colour is that of its mirror reflection in daylight. They and ε are means over polarisations. The film is free-standing and has that mean ε, and the sunlight is AM1.5G. The sphere is far smaller than the wavelength, and a value for a range is a mean over photon energy. The dip is the lowest clear local minimum from 390 to 750 nm, and its place is only rough.", "The lowest plasmon is taken as the first energy at which ε₁ rises through zero with an ε₂ under 2, or under 5 if that zero is sharp. The strongest peak of energy loss can lie far higher. Over 8 eV ε₁ often grazes zero, so the plasmon can be many eV wide, and another zero could have counted. Its energy hasn't been tested against measurement."], "caution": "The crystal's structure or ground state is in some doubt; see the notes after the results.", "values": {"unscreened_plasma_energy_of_free_electrons_eV": 8.79, "least_unscreened_plasma_energy_over_polarisations_eV": 7.24, "polarisation_of_plasmon_and_onset": "along b", "lowest_plasmon_eV": 13.71, "interband_onset_eV": null, "reflectance_percent": {"450 nm": 78, "550 nm": 82, "633 nm": 81, "650 nm": 80}, "permittivity_at_633_nm": {"ε1": -34, "ε2": 32}, "dip_in_reflectance": {"wavelength_nm": 460, "reflectance_percent": 78}, "interband_ε2": {"0.5 eV": 86, "0.75 eV": 65, "1 eV": 69, "1.25 eV": 46, "1.5 eV": 40, "2 eV": 29, "3 eV": 11, "5 eV": 2.9}, "plasmonic_quality_−ε1/ε2_at_633_nm": 1.1, "colour_CIELAB": {"L*": 93, "a*": -1, "b*": 2, "C*": 3}, "sunlight_absorbed_by_an_opaque_piece_percent": 17, "daylight_through_a_10_nm_film_percent": 12, "width_of_hyperbolic_range_eV": 0.0, "absorption_of_a_small_sphere_in_water_um2_per_um3": {"400 to 700 nm": 6.2, "700 to 1350 nm": 1.6}, "mean_interband_ε2_from_800_to_2500_nm": 60}, "structure": {"cell": {"a": 4.645, "b": 4.709, "c": 18.81}, "sites": [["Ga", "8i", 0, 0, 0.209], ["Bi", "8i", 0, 0, 0.4142]], "relaxed_in": "r²SCAN+rVV10", "starting_structure": "a calculated one from the Alexandria database"}, "ground_state": {"method": "r²SCAN+rVV10", "program": "dft", "energy_above_hull_meV_per_atom": 173, "magnetic_order": "none"}, "notes_on_the_results": {"notes": ["The free electrons' plasma energy is 8.79 eV (9.5 along a, 9.5 along b and 7.2 along c). The plasmon is given for light polarised along b, where the crystal conducts best. With the transitions between bands, the lowest plasmon lies at 13.71 eV, where that polarisation's ε₁ rises through zero and ε₂, with the free electrons' part, is 0.36.", "For light polarised along b, the ε₂ of the transitions between bands is already over 1 at 0.3 eV, the lowest energy that is looked at, so no onset is given. A clear window, in which it stays under 1 just above the plasmon, is looked for only where the plasmon lies under 5 eV.", "At 633 nm, depending on the polarisation, it reflects 83% along a, 84% along b and 77% along c, a contrast of 7 points.", "The absorption of a small sphere of it in water has no strong, clear peak between 0.5 and 5 eV, but rises to 69 μm² per μm³ by 5 eV. The sphere's plasmon needs ε₁ near −3.5 and a small ε₂.", "The remaining notes are on the crystal's structure and ground state.", "The crystal's structure is within 0.1 Å of space group I4/mmm.", "The crystal's relaxation began in space group C2/m with 4 atoms in the primitive cell, and ended within 0.03 Å of the higher symmetry of space group Fmmm.", "Another structure of this formula, one from the Materials Project in space group F-43m, lies 169 meV per atom below the crystal."]}, "run_times": {"this_property": ["r²SCAN+rVV10 single point with independent-particle optics (4 atoms, 540 k-points, 270-point k-mesh for the optics, 60 bands, k·p interpolation between the k-points): 2.1 min on 4 vCPUs (Intel Xeon)."]}}